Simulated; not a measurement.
{"subject": "A step of wet etching: the Ti–N bond of TiF₃–NHTi(OH)₃, attacked in water by HCl, with 3 further water molecules", "context": "The cluster is a free molecule that stands for one site of the oxidised surface of a nitride of Ti, with no lattice to hold it. A metal starts with at most four neighbours here, fewer than it has in many solids, and so may react far more easily than its film. Its levels include its uptake of water, which is taken to be fast, so they aren't like for like with a nonmetal's. It can take up only the case's own few waters, which it shares with any second metal, so it may still have too few. The etchant is met in hydrochloric acid and the SC-2 clean. Clusters and etchants are crossed systematically, so this needn't be a workable etch, and one step's rate isn't a film's etch rate.", "cluster_smiles": "[OH][Ti]([OH])([OH])[NH:2][Ti:1]([F])([F])[F]", "etchant_smiles": "[ClH:3]", "numbered_atoms": "1 is the centre, 2 leaves it, and 3 or an atom like it attacks. Protons on N, O, S and halogens are free to move, so the names are of the starting forms.", "total_charge": 0, "method": {"search": "A learned potential (OrbMol-v2), with a correction for the solvent that we fitted to DFT, searched at random for the complexes, intermediates and saddles, with protons passing directly or by way of the other molecules. It kept only paths on which the named etchant breaks the named bond, though a water may bind the centre too, and which leave the cluster's other bonds whole. So an attack by another of the molecules, on another bond or on a capping group may be faster. It also left out structures with a further bridge to a metal, which can be much lower. Most of that search ran on a quicker network that we taught to copy the potential, which then refined the lowest. A second search tried more of the waters on each metal, and other ways of sharing them and their protons, at the minima and saddles of the likelier paths, and a third did so again at those that then seemed to decide the barrier. DFT converged those that seemed clearly lower, and ωB97M-V chose among them. B3LYP-D4 binds each of a metal's ligands about 10 kJ/mol more weakly than ωB97M-V. That, and its liking for H₃O⁺, were then allowed for in choosing those forms, the paths and the side wells. All structures are closed shells, so no path by way of radicals, or of the solid's own electrons and holes, was searched.", "structures_and_vibrations": "B3LYP-D4 in PySCF, in a C-PCM continuum of water with SMD's radii (but at least 2 Å for metals), then converged the lowest candidates, followed each saddle downhill to both its ends by relaxations in short steps, and gave the vibrations, by differences of its forces. Its basis is def2-SVP on H to F, and def2-TZVP on heavier atoms without the main groups' f functions, with diffuse functions on N, chalcogens and halogens. Every structure, vibration and energy here is from DFT or beyond. ", "energies": "Final energies are single points by PySCF, in the def2-TZVPD basis with density fitting, in SMD's continuum of water at 25 °C, with SMD18's radii for Br and I and at least 2 Å for each metal. Elements past Kr have def2's scalar-relativistic core potentials, and there is no other relativity, no spin–orbit coupling and no counterpoise correction. The second continuum is C-PCM, with 1.2 times the van der Waals radii (1.32 Å for H, and at least 2.4 Å for metals) and no surface tensions. The values in a vacuum are on the same structures. There most ions with two or more negative charges don't bind their last electrons, which only the basis holds in. CCSD(T) is a composite estimate of its basis limit in a vacuum, with ωB97M-V's solvation energy added: Hartree–Fock in quadruple zeta, MP2's correlation extrapolated from triple and quadruple zeta (both by PySCF), and Psi4's DLPNO-CCSD(T) less its local MP2 in triple zeta, with its normal cut-offs, but for a tight one on pairs and looser ones on triples. The bases are jun-cc-pV(n+d)Z for H, B to F and Al to Cl, cc-pwCVnZ for the d block, and aug-cc-pwCVnZ less its highest diffuse shell for the heavier p block, with core potentials from Cu on. The d block's outer cores and the heavier p block's d shells are correlated, and other cores are frozen. On 14 small reactions of ours, the local approximation was 0.014 eV (0.6% of their mean size) from canonical CCSD(T) on average, and at most 0.04 eV (3%), and bound every complex a little too weakly.", "charges_and_bond_orders": "Charges, Wiberg's bond orders (both in intrinsic atomic orbitals) and frontier levels are ωB97M-V's in SMD. Atoms are numbered by their lines in that point's own structure, and angles are in degrees.", "free_energies": "A free energy adds to each method's energy the zero-point and thermal terms of a rigid rotor and harmonic oscillator, with Grimme's free-rotor entropy for soft modes, at 1 mol/L. Each state is the lowest arrangement that was found for it, with no symmetry number or entropy of conformers, so values are for one bond. Changes of conformer and of hydrogen bonds, the moves of protons away from an intermediate's centre or within the reactants' and products' complexes, and a metal's uptake of water are all taken to be fast.", "barriers_and_rates": "The barrier is the largest rise in free energy along the path, from the separate reactants, their complex, or any intermediate that is reached before that rise's top. B3LYP-D4, with estimated thermal terms, judges which minima off the path are so reached. But where such a minimum seemed deep enough to raise the barrier, and its way in lay within about 30 kJ/mol of that top, ωB97M-V at 25 °C settles it for all methods. Every method's barrier is along the path that is lowest by ωB97M-V, which needn't be its own lowest. Rates are Eyring's, with no tunnelling or recrossing. The continuum is that of pure water at 25 °C at every temperature, which is a rough stand-in for a hot or concentrated bath, and its own entropy is counted in the energy. Bringing molecules together costs a gas's entropy here, so a barrier from the separate reactants probably grows too fast with temperature, by roughly 15 kJ/mol in 100 K, and these rates give no reliable activation energy."}, "known_errors": "These calculations missed their check against measurements, in every method. On 31 measured rates of molecules in water, ωB97M-V's barriers are 13 kJ/mol (17%) off on average, which is over a hundredfold in rate. It orders 49 of 53 clearly different pairs of molecules' rates rightly, but its differences are about as far off as the measured ones are large. Against 19 etch rates of Si, Ge and their compounds, each taken as one site's barrier, it's 27 kJ/mol (30%) off, and orders only 16 of 21 clear pairs rightly, so it doesn't predict selectivities. Its 22 activation energies are 30 kJ/mol (51%) too low on average. No molecule tested an oxidation, fluoride's attack on Si, or any bond of Si or Ge but Si–O, and nothing tested HfO₂, ZrO₂, a low-k film or any III–V compound but AlN. For metals, ωB97M-V's barriers are 15 kJ/mol (29%) too low on average for eight exchanges on dissolved Al and Ga. Against nine etch rates of metals' oxides they are 44 (54%) too low, and order only 8 of 14 clear pairs rightly. In our own tests, three new searches in place of the one, with an earlier and less thorough way of following them up, moved 102 barriers by 4 kJ/mol (6%) on average, 13 of them by over 10, and by at most 26. Converging and vibrating the structures again in a triple-zeta basis on every atom moved 21 smaller cases' barriers by 1.2 kJ/mol (1.4%) on average, and by at most 4. The forces leave out the grid's response. Adding it, on a finer grid, moved 34 structures' free energies by 0.3 kJ/mol on average (0.4% of a typical barrier), and by at most 3.", "separate_reactants": {"about": "The zero of every level is the cluster alone at 1 mol/L, and the etchant together with its waters at 1 mol/L, each in the continuum. That leaves out the coming together of Cl⁻ and H₃O⁺ from a dilute bath, whose free energy is +22 kJ/mol by ωB97M-V at 1 mol/L, from three waters round each. Its metal has taken up no more water there, so the other levels include any that it then binds.", "cluster": {"centre": "Ti6", "centre's_charge": 1.63, "centre's_neighbours": [{"atoms": "Ti6–N5", "group": "NH(Ti), which leaves", "length_ang": 1.831, "bond_order": 1.19, "charge": -0.93, "hydrogen_bonds_accepted": 0}, {"atoms": "Ti6–F7", "group": "F", "length_ang": 1.799, "bond_order": 0.78, "charge": -0.51, "hydrogen_bonds_accepted": 0, "angle_from_the_leaving_atom": 109}, {"atoms": "Ti6–F8", "group": "F", "length_ang": 1.783, "bond_order": 0.84, "charge": -0.48, "hydrogen_bonds_accepted": 0, "angle_from_the_leaving_atom": 107}, {"atoms": "Ti6–F9", "group": "F", "length_ang": 1.797, "bond_order": 0.79, "charge": -0.51, "hydrogen_bonds_accepted": 0, "angle_from_the_leaving_atom": 110}], "highest_filled_eV": -10.385, "lowest_empty_eV": 0.105}, "etchant_with_its_waters": {"molecules": "Cl⁻ + H₃O⁺ + 2 H₂O", "highest_filled_eV": -9.665}}, "mechanism": "binding first: the metal takes a new group, beside its waters or in place of one, and the bond breaks afterwards", "lowest_path_found": [{"point": "the reactants' complex", "molecules": "Ti₂H₁₁NO₆F₃⁺ + Cl⁻", "free_energy_at_25_C_kJ_per_mol": {"ωB97M-V": -96.4, "PBE0-D3(BJ)": -73.4, "r²SCAN-D4": -88.0, "LC-ωPBE-D3(BJ)": -91.5, "ωB97M-V in C-PCM": -105.3}, "energy_without_thermal_terms_by_ωB97M-V_kJ_per_mol": -176.3, "centre": "Ti6", "centre's_charge": 1.62, "centre's_neighbours": [{"atoms": "Ti6–N5", "group": "NH₂(Ti), which leaves", "length_ang": 2.083, "bond_order": 0.55, "charge": -0.9, "hydrogen_bonds_accepted": 0}, {"atoms": "Ti6–F7", "group": "F", "length_ang": 1.833, "bond_order": 0.73, "charge": -0.54, "hydrogen_bonds_accepted": 0, "angle_from_the_leaving_atom": 85}, {"atoms": "Ti6–F8", "group": "F", "length_ang": 1.821, "bond_order": 0.75, "charge": -0.53, "hydrogen_bonds_accepted": 0, "angle_from_the_leaving_atom": 131}, {"atoms": "Ti6–F9", "group": "F", "length_ang": 1.886, "bond_order": 0.6, "charge": -0.56, "hydrogen_bonds_accepted": 1, "angle_from_the_leaving_atom": 83}, {"atoms": "Ti6–O13", "group": "OH", "length_ang": 1.798, "bond_order": 1.06, "charge": -0.74, "hydrogen_bonds_accepted": 0, "angle_from_the_leaving_atom": 114}]}, {"point": "saddle 1", "what": "Between the two ends of its descents, Ti6–Cl10 forms.", "unstable_mode_per_cm": "51i", "that_mode_mostly_changes": ["Ti6–Cl10"], "free_energy_at_25_C_kJ_per_mol": {"ωB97M-V": -67.1, "PBE0-D3(BJ)": -41.9, "r²SCAN-D4": -59.5, "LC-ωPBE-D3(BJ)": -60.7, "ωB97M-V in C-PCM": -78.9}, "energy_without_thermal_terms_by_ωB97M-V_kJ_per_mol": -145.5, "centre": "Ti6", "centre's_charge": 1.61, "centre's_neighbours": [{"atoms": "Ti6–N5", "group": "NH₂(Ti), which leaves", "length_ang": 2.199, "bond_order": 0.4, "charge": -0.92, "hydrogen_bonds_accepted": 0}, {"atoms": "Ti6–F7", "group": "F", "length_ang": 1.804, "bond_order": 0.81, "charge": -0.49, "hydrogen_bonds_accepted": 0, "angle_from_the_leaving_atom": 85}, {"atoms": "Ti6–F8", "group": "F", "length_ang": 1.834, "bond_order": 0.75, "charge": -0.52, "hydrogen_bonds_accepted": 0, "angle_from_the_leaving_atom": 176}, {"atoms": "Ti6–F9", "group": "F", "length_ang": 1.826, "bond_order": 0.74, "charge": -0.53, "hydrogen_bonds_accepted": 0, "angle_from_the_leaving_atom": 84}, {"atoms": "Ti6–Cl10", "group": "Cl", "length_ang": 2.977, "bond_order": 0.21, "charge": -0.72, "hydrogen_bonds_accepted": 1, "angle_from_the_leaving_atom": 101}, {"atoms": "Ti6–O11", "group": "OH", "length_ang": 1.879, "bond_order": 0.8, "charge": -0.79, "hydrogen_bonds_accepted": 1, "angle_from_the_leaving_atom": 86}]}, {"point": "intermediate 1", "what": "an intermediate with the bond whole, and a new group other than water on the metal", "molecules": "Ti₂H₉NO₅ClF₃ + H₂O", "free_energy_at_25_C_kJ_per_mol": {"ωB97M-V": -96.2, "PBE0-D3(BJ)": -76.5, "r²SCAN-D4": -92.4, "LC-ωPBE-D3(BJ)": -88.6, "ωB97M-V in C-PCM": -105.1}, "energy_without_thermal_terms_by_ωB97M-V_kJ_per_mol": -179.7, "centre": "Ti6", "centre's_charge": 1.52, "centre's_neighbours": [{"atoms": "Ti6–N5", "group": "NH₂(Ti), which leaves", "length_ang": 2.172, "bond_order": 0.44, "charge": -0.91, "hydrogen_bonds_accepted": 0}, {"atoms": "Ti6–F7", "group": "F", "length_ang": 1.864, "bond_order": 0.66, "charge": -0.53, "hydrogen_bonds_accepted": 1, "angle_from_the_leaving_atom": 86}, {"atoms": "Ti6–F8", "group": "F", "length_ang": 1.825, "bond_order": 0.76, "charge": -0.52, "hydrogen_bonds_accepted": 0, "angle_from_the_leaving_atom": 87}, {"atoms": "Ti6–F9", "group": "F", "length_ang": 1.809, "bond_order": 0.81, "charge": -0.49, "hydrogen_bonds_accepted": 0, "angle_from_the_leaving_atom": 88}, {"atoms": "Ti6–Cl10", "group": "Cl", "length_ang": 2.345, "bond_order": 0.74, "charge": -0.5, "hydrogen_bonds_accepted": 0, "angle_from_the_leaving_atom": 177}, {"atoms": "Ti6–O11", "group": "OH₂", "length_ang": 2.114, "bond_order": 0.37, "charge": -0.71, "hydrogen_bonds_accepted": 0, "angle_from_the_leaving_atom": 87}]}, {"point": "saddle 2", "what": "Between the two ends of its descents, Ti6–N5 breaks.", "unstable_mode_per_cm": "77i", "that_mode_mostly_changes": ["N5–Ti6"], "free_energy_at_25_C_kJ_per_mol": {"ωB97M-V": -58.4, "PBE0-D3(BJ)": -34.9, "r²SCAN-D4": -56.3, "LC-ωPBE-D3(BJ)": -46.4, "ωB97M-V in C-PCM": -69.7}, "energy_without_thermal_terms_by_ωB97M-V_kJ_per_mol": -131.4, "centre": "Ti6", "centre's_charge": 1.5, "centre's_neighbours": [{"atoms": "Ti6–N5", "group": "NH₂(Ti), which leaves", "length_ang": 3.129, "bond_order": 0.05, "charge": -0.86, "hydrogen_bonds_accepted": 0}, {"atoms": "Ti6–F7", "group": "F", "length_ang": 1.832, "bond_order": 0.74, "charge": -0.53, "hydrogen_bonds_accepted": 0, "angle_from_the_leaving_atom": 82}, {"atoms": "Ti6–F8", "group": "F", "length_ang": 1.837, "bond_order": 0.71, "charge": -0.54, "hydrogen_bonds_accepted": 0, "angle_from_the_leaving_atom": 68}, {"atoms": "Ti6–F9", "group": "F", "length_ang": 1.879, "bond_order": 0.62, "charge": -0.54, "hydrogen_bonds_accepted": 1, "angle_from_the_leaving_atom": 84}, {"atoms": "Ti6–Cl10", "group": "Cl", "length_ang": 2.254, "bond_order": 0.93, "charge": -0.39, "hydrogen_bonds_accepted": 0, "angle_from_the_leaving_atom": 175}, {"atoms": "Ti6–O11", "group": "OH", "length_ang": 1.874, "bond_order": 0.82, "charge": -0.77, "hydrogen_bonds_accepted": 1, "angle_from_the_leaving_atom": 78}]}, {"point": "the products' complex", "molecules": "TiH₃O₂ClF₃⁻ + TiH₈NO₄⁺", "free_energy_at_25_C_kJ_per_mol": {"ωB97M-V": -151.8, "PBE0-D3(BJ)": -132.6, "r²SCAN-D4": -148.7, "LC-ωPBE-D3(BJ)": -148.4, "ωB97M-V in C-PCM": -162.3}, "energy_without_thermal_terms_by_ωB97M-V_kJ_per_mol": -223.6, "centre": "Ti6", "centre's_charge": 1.51, "centre's_neighbours": [{"atoms": "Ti6–N5", "group": "NH₃(Ti), which leaves", "length_ang": 5.99, "bond_order": 0, "charge": -0.77, "hydrogen_bonds_accepted": 0}, {"atoms": "Ti6–F7", "group": "F", "length_ang": 1.838, "bond_order": 0.71, "charge": -0.54, "hydrogen_bonds_accepted": 0}, {"atoms": "Ti6–F8", "group": "F", "length_ang": 1.898, "bond_order": 0.57, "charge": -0.56, "hydrogen_bonds_accepted": 1}, {"atoms": "Ti6–F9", "group": "F", "length_ang": 1.839, "bond_order": 0.72, "charge": -0.54, "hydrogen_bonds_accepted": 0}, {"atoms": "Ti6–Cl10", "group": "Cl", "length_ang": 2.493, "bond_order": 0.5, "charge": -0.59, "hydrogen_bonds_accepted": 1}, {"atoms": "Ti6–O11", "group": "OH₂", "length_ang": 2.385, "bond_order": 0.19, "charge": -0.74, "hydrogen_bonds_accepted": 0}, {"atoms": "Ti6–O12", "group": "OH", "length_ang": 1.77, "bond_order": 1.19, "charge": -0.7, "hydrogen_bonds_accepted": 0}], "imaginary_modes_counted_as_real_per_cm": ["66i"]}], "barrier": {"at_25_C_kJ_per_mol": {"ωB97M-V": 38.0, "PBE0-D3(BJ)": 41.6, "r²SCAN-D4": 36.1, "LC-ωPBE-D3(BJ)": 45.1, "ωB97M-V in C-PCM": 35.6}, "range_over_the_methods_kJ_per_mol": 9.5, "that_range_as_percent_of_ωB97M-V's_barrier": 25, "by_ωB97M-V_it_runs": "from the reactants' complex to saddle 2", "its_parts_by_ωB97M-V_kJ_per_mol": {"energy_in_a_vacuum": 44.9, "the_continuum": -0.1, "zero_point_energy": -5.8, "thermal_enthalpy": 1.3, "minus_T_times_entropy": -2.3}, "the_same_rise_by_the_structures'_B3LYP-D4_kJ_per_mol": 34.7}, "rates": [{"celsius": 25, "barrier_by_ωB97M-V_kJ_per_mol": 38.0, "log10_of_the_rate_per_second_with_1_mol_per_L_of_etchant_with_its_parts_together": {"ωB97M-V": 6.1, "PBE0-D3(BJ)": 5.5, "r²SCAN-D4": 6.5, "LC-ωPBE-D3(BJ)": 4.9, "ωB97M-V in C-PCM": 6.6}}, {"celsius": 80, "barrier_by_ωB97M-V_kJ_per_mol": 37.5, "log10_of_the_rate_per_second_with_1_mol_per_L_of_etchant_with_its_parts_together": {"ωB97M-V": 7.3, "PBE0-D3(BJ)": 6.8, "r²SCAN-D4": 7.6, "LC-ωPBE-D3(BJ)": 6.3, "ωB97M-V in C-PCM": 7.7}}], "net_reaction": {"about": "That bond's reaction with the neutral reagent, between separate molecules in the continuum with no explicit water, each at 1 mol/L but for water, which is pure. The form of [NH2][Ti]([OH])([OH])[OH] that is used has NH₃(Ti) and O(Ti) in place of the named form's NH₂(Ti) and OH(Ti), since none was found that is clearly lower by ωB97M-V. Against eight measured equilibria, ωB97M-V's net reactions are 28 kJ/mol (109%) too favourable for the four in which HF replaces a borate's OH, and 6 (47%) off on average for the rest.", "smiles": "Cl + [OH][Ti]([OH])([OH])[NH][Ti]([F])([F])[F] >> [F][Ti]([F])([F])[Cl] + [NH2][Ti]([OH])([OH])[OH]", "free_energy_at_25_C_kJ_per_mol": {"ωB97M-V": -82.1, "PBE0-D3(BJ)": -83.8, "r²SCAN-D4": -88.6, "LC-ωPBE-D3(BJ)": -87.3, "CCSD(T)": -105.4, "ωB97M-V in C-PCM": -72.1}, "energy_without_thermal_terms_by_ωB97M-V_kJ_per_mol": -93.2}, "starts_in_the_search": 11823, "series": ["MF₃–NHM(OH)₃, in which what changes is the element M", "TiF₃–NHTi(OH)₃ with each etchant"], "structures_ang": {"the separate cluster": ["O 1.123 1.257 -0.758", "Ti 0.406 -0.355 -1.121", "O -0.758 -0.428 -2.504", "O 1.654 -1.646 -1.383", "N -0.569 -0.708 0.527", "Ti -0.622 0.448 1.946", "F 1.032 0.622 2.633", "F -1.730 -0.245 3.158", "F -1.200 2.061 1.407", "H 0.754 2.136 -0.943", "H -1.556 0.119 -2.603", "H 2.529 -1.652 -0.960", "H -1.063 -1.608 0.599"], "the reactants' complex": ["O -1.867 -0.270 -2.178", "Ti -0.571 0.544 -0.696", "O 0.808 0.685 -1.829", "O -1.185 2.221 -0.713", "N 0.506 0.708 1.091", "Ti 2.532 0.224 1.056", "F 2.769 1.990 0.625", "F 3.609 -0.315 -0.310", "F 1.862 -1.532 1.218", "Cl -3.033 -2.707 -0.675", "O -0.206 -1.535 -0.409", "O -2.285 0.014 0.528", "O 3.307 0.240 2.678", "H -2.379 -1.077 -1.906", "H 1.385 -0.014 -2.178", "H -3.009 0.662 0.549", "H -1.435 -0.492 -3.020", "H 0.031 0.136 1.797", "H -2.704 -0.866 0.346", "H -1.908 2.675 -0.251", "H 0.478 -1.793 0.251", "H -0.965 -2.165 -0.370", "H 3.846 0.983 3.000", "H 0.414 1.682 1.397"], "saddle 1": ["O 1.461 1.151 0.830", "Ti 1.117 -0.129 -0.334", "O 2.484 -1.266 0.010", "O 2.145 0.648 -2.051", "N -0.439 -0.974 0.706", "Ti -1.885 0.072 1.992", "F -2.875 -1.429 1.852", "F -3.111 0.842 3.119", "F -0.673 -0.278 3.311", "Cl -0.561 2.716 2.331", "O -2.343 1.050 0.454", "O 0.484 -1.597 -1.953", "O -0.420 0.958 -1.314", "H 2.701 -2.064 -0.498", "H 1.906 1.538 -2.362", "H 3.116 0.615 -2.020", "H 1.055 -1.568 -2.739", "H -0.037 -1.696 1.313", "H 0.454 -2.532 -1.690", "H -0.727 0.615 -2.169", "H -2.441 2.010 0.582", "H 0.835 1.767 1.323", "H -1.231 1.030 -0.719", "H -1.016 -1.481 0.027"], "intermediate 1": ["O -1.419 -3.083 0.409", "Ti -0.958 -1.361 0.061", "O -2.131 0.082 0.134", "O -0.719 -1.409 -1.721", "N 0.997 -0.795 0.390", "Ti 1.560 1.278 0.713", "F 0.328 1.244 2.112", "F 2.416 1.197 -0.897", "F 2.948 0.673 1.703", "Cl 2.057 3.544 1.051", "O -0.114 1.791 -0.470", "O 0.002 0.915 -3.021", "O -1.015 -1.088 2.276", "H -1.858 -3.387 1.220", "H -2.643 0.248 0.942", "H -0.465 -0.637 -2.283", "H -0.617 1.287 -3.669", "H 1.349 -1.288 1.218", "H 0.869 0.920 -3.458", "H -0.029 1.576 -1.437", "H -0.975 1.386 -0.195", "H -0.555 -1.757 2.809", "H -0.605 -0.225 2.504", "H 1.576 -1.110 -0.393"], "saddle 2": ["O -0.449 0.831 -1.563", "Ti -0.271 -1.187 -0.764", "O 0.356 -2.805 -0.193", "O -1.667 -1.682 -1.863", "N -1.201 -0.647 0.795", "Ti -0.269 2.012 2.156", "F -0.677 1.090 3.686", "F -2.055 2.036 1.724", "F 0.093 2.541 0.389", "Cl 0.199 3.995 3.120", "O 1.326 1.035 2.041", "O 1.051 -1.344 -2.653", "O 1.598 -0.339 -0.166", "H -1.319 1.045 -1.937", "H 1.183 -2.908 0.304", "H -1.526 -1.884 -2.801", "H 0.785 -0.760 -3.382", "H -1.971 0.023 0.778", "H 1.080 -2.236 -3.036", "H 1.511 0.430 2.779", "H 1.554 0.227 0.663", "H -0.237 1.546 -0.916", "H 2.109 0.151 -0.829", "H -1.201 -1.172 1.670"], "the products' complex": ["O 0.342 0.986 1.753", "Ti 1.619 1.024 0.436", "O 0.213 1.887 -0.920", "O 2.715 2.446 0.260", "N 3.019 0.091 1.808", "Ti -2.449 -1.118 -0.321", "F -4.042 -0.222 -0.514", "F -1.613 0.125 -1.487", "F -3.300 -2.616 0.322", "Cl -0.473 -2.579 -0.739", "O -3.104 -2.048 -2.417", "O -1.841 -0.443 1.198", "O 1.737 -0.370 -0.678", "H -1.045 0.115 1.426", "H -0.208 2.713 -0.631", "H 3.393 2.557 -0.428", "H -0.522 1.261 -1.160", "H 3.926 -0.083 1.364", "H 3.197 0.672 2.633", "H -2.450 -2.689 -2.742", "H -3.160 -1.375 -3.115", "H 0.308 1.573 2.527", "H 1.064 -1.095 -0.719", "H 2.672 -0.811 2.145"]}, "run_times": ["search by a learned potential (OrbMol-v2) plus a model of solvation (24 atoms): 639 s on 32 vCPUs (AMD EPYC).", "convergence of saddles, with the descents to their ends, by B3LYP-D4 in C-PCM water, in PySCF, 4 runs (24 atoms): 891 to 1,632 s each on 16 vCPUs (AMD EPYC, Intel Xeon).", "relaxation of the lowest candidates by B3LYP-D4 in C-PCM water, in PySCF, 5 runs (24 atoms): 276 to 686 s each on 16 vCPUs (AMD EPYC).", "search by a learned potential (OrbMol-v2) plus a model of solvation, 8 runs (10 to 24 atoms): 38 to 1,062 s each on 16 vCPUs (AMD EPYC, Intel Xeon).", "vibrations by B3LYP-D4 in C-PCM water, in PySCF, 8 runs (24 atoms): 533 to 1,421 s each on 32 vCPUs (AMD EPYC).", "def2-TZVPD single points in PySCF, in four functionals in SMD water, and in ωB97M-V also in C-PCM and a vacuum, 9 runs (24 atoms): 614 to 1,286 s each on 8 vCPUs (AMD EPYC).", "relaxation of the lowest candidates by B3LYP-D4 in C-PCM water, in PySCF (13 atoms): 367 s on 8 vCPUs (AMD EPYC).", "vibrations by B3LYP-D4 in C-PCM water, in PySCF (13 atoms): 212 s on 16 vCPUs (AMD EPYC).", "relaxation of the lowest candidates by B3LYP-D4 in C-PCM water, in PySCF, 4 runs (2 to 11 atoms): 16 to 324 s each on 4 vCPUs (AMD EPYC).", "vibrations by B3LYP-D4 in C-PCM water, in PySCF, 4 runs (2 to 11 atoms): 7 to 170 s each on 4 vCPUs (AMD EPYC, Intel Xeon).", "search by a learned potential (OrbMol-v2) plus a model of solvation, 3 runs (2 to 10 atoms): 9 to 238 s each on 4 vCPUs (AMD EPYC).", "def2-TZVPD single points in PySCF, in four functionals in SMD water, and in ωB97M-V also in C-PCM and a vacuum, 5 runs (2 to 13 atoms): 9 to 546 s each on 4 vCPUs (AMD EPYC)."]}